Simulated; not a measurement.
{"formula": "Ag2Zn2TeO6", "space_group": "C2/m", "property": "spin–orbit splittings at the band edges", "method": {"name": "r²SCAN with spin–orbit coupling", "program": "dft", "known_error": "In our tests on 11 semiconductors with no atom heavier than tellurium, r²SCAN's split-off energies were typically 5% under the measured ones (in Carrier and Wei, arXiv:cond-mat/0403409), while its gaps are usually too narrow, and its spin splittings have had only one test against measurement (Sakano et al., arXiv:1205.3005)."}, "notes": ["The bands, and so the gap, were made self-consistent with spin–orbit coupling, with no atom moved.", "The crystal has an inversion, which with time reversal keeps every level twofold, so no band's spins are split.", "Coordinates of k are in the reciprocal axes of the conventional cell.", "The remaining notes are on the crystal's structure and ground state.", "r²SCAN puts Cu's and Ag's filled d levels too high, so such a compound's gap is typically 0.8 to 1.5 eV too narrow, and can close."], "structure": {"cell": {"a": 5.334, "b": 9.18, "c": 6.292, "beta": 96.48}, "sites": [["Ag", "4g", 0, 0.1637, 0], ["Zn", "4h", 0, 0.3376, 0.5], ["Te", "2c", 0, 0, 0.5], ["O", "4i", 0.3253, 0, 0.661], ["O", "8j", 0.1267, 0.1571, 0.3302]], "relaxed_in": "r²SCAN", "starting_structure": "a calculated one from the Alexandria database"}, "values": {"r²SCAN_gap_without_the_coupling_eV": 1.11, "r²SCAN_gap_with_the_coupling_eV": 1.1, "valence_top_at": "near k = (0.17, 0, −0.35)", "conduction_bottom_at": "Γ", "valence_spin_splitting_meV": 0, "valence_spin_splitting_coefficient_α_eV_Å": 0, "conduction_spin_splitting_meV": 0, "conduction_spin_splitting_coefficient_α_eV_Å": 0}, "ground_state": {"method": "r²SCAN", "program": "dft", "energy_above_hull_meV_per_atom": 30, "magnetic_order": "none"}, "notes_on_the_results": {"notes": ["Without the coupling, neither edge is a threefold level that lies clear of the other bands, so no split-off energy is given."]}, "run_times": {"this_property": ["r²SCAN+SOC single point with band energies (11 atoms, 60 k-points, with a search for the band edges over many further k-points): 15 s on 16 vCPUs (AMD EPYC)."]}}